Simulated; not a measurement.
{"formula": "C10H10Cl2Cr2N2O6", "space_group": "P2_1/c", "property": "orbital make-up of the electronic states", "method": {"name": "r²SCAN+rVV10, with Löwdin's projections of the states", "program": "our DFT code", "known_error": "In our tests on 61 crystals, our DFT code and VASP agreed within 0.05 eV on a centre and 1 point on a share nine times in ten, but another choice of orbitals often changes a share by 10 to 60% of itself, and typically moves a centre by 0.1 eV, or by 0.3 for an early metal's d and 0.7 for a metal's p."}, "notes": ["Our DFT code projects the states on free atoms' orbitals, made orthogonal by Löwdin's method, and our own script averages over energy, so counts and shares are approximate.", "A shell's centre is the mean energy of the middle 80% of its filled states, over all its element's atoms, and its marks are the means around their 10% and 90% points. Its count includes its share of the bonds, so a formally empty shell has one too.", "Energies are from the valence-band top, and states are counted down to −12 eV. A shell may have gaps between its marks, so its centre is a mean and needn't be a level. Weight in a distant band can pull a mark far out, and the centre too.", "The shares of the highest filled and the lowest empty state are means over any states that are degenerate with them. Those within 0.3 eV can differ, since a flatter band nearby can outweigh that state.", "The rest of the states lies in shells that aren't named, such as most elements' outer s, or in no orbital, as between the atoms. Most metals' empty p shells aren't projected on, so their neighbours' counts and shares take in part of that weight.", "The remaining notes are on the crystal's structure and ground state.", "In a crystal of molecules, the gap in r²SCAN+rVV10 was typically 35 to 45% narrower than by G₀W₀ in our tests."], "caution": "Some of these results are doubtful; see the notes after them.", "values": {"filled_shells": {"N 2p": {"electrons_per_atom": 3.5, "centre_eV": -6.42, "lower_mark_eV": -10.7, "upper_mark_eV": -2.1}, "H 1s": {"electrons_per_atom": 0.6, "centre_eV": -5.88, "lower_mark_eV": -9.8, "upper_mark_eV": -3.1}, "Cr 3d": {"electrons_per_atom": 4.0, "centre_eV": -3.24, "lower_mark_eV": -3.8, "upper_mark_eV": -2.7}, "C 2p": {"electrons_per_atom": 2.8, "centre_eV": -4.68, "lower_mark_eV": -9.8, "upper_mark_eV": -0.9}, "O 2p": {"electrons_per_atom": 4.6, "centre_eV": -1.84, "lower_mark_eV": -3.6, "upper_mark_eV": -0.2}, "Cl 3p": {"electrons_per_atom": 5.4, "centre_eV": -1.72, "lower_mark_eV": -3.3, "upper_mark_eV": -0.5}}, "shares_within_0.3_eV_of_the_valence_band_top_percent": {"O 2p": 93, "C 2p": 4, "Cl 3p": 1, "N 2p": 1, "the rest": 1}, "shares_within_0.3_eV_of_the_conduction_band_bottom_percent": {"C 2p": 54, "N 2p": 18, "Cr 3d": 15, "O 2p": 9, "Cl 3p": 1, "the rest": 3}, "shares_of_the_highest_filled_state_percent": {"O 2p": 93, "C 2p": 4, "Cl 3p": 1, "the rest": 1}, "shares_of_the_lowest_empty_state_percent": {"C 2p": 68, "N 2p": 22, "Cr 3d": 4, "O 2p": 3, "the rest": 3}}, "structure": {"cell": {"a": 5.444, "b": 11.476, "c": 12.189, "beta": 109.87}, "sites": [["N", "4e", 0.0548, 0.2027, 0.4543], ["H", "4e", 0.0653, 0.1155, 0.4376], ["H", "4e", 0.1551, 0.6683, 0.9374], ["H", "4e", 0.2045, 0.6221, 0.398], ["H", "4e", 0.2448, 0.0454, 0.8776], ["H", "4e", 0.2675, 0.2579, 0.8481], ["Cr", "4e", 0.4604, 0.5169, 0.8067], ["C", "4e", 0.0135, 0.0632, 0.9916], ["C", "4e", 0.0741, 0.737, 0.9752], ["C", "4e", 0.0984, 0.6461, 0.4553], ["C", "4e", 0.1519, 0.1037, 0.9212], ["C", "4e", 0.1688, 0.2214, 0.9036], ["O", "4e", 0.1887, 0.0289, 0.3145], ["O", "4e", 0.2997, 0.5139, 0.0782], ["O", "4e", 0.5056, 0.033, 0.1928], ["Cl", "4e", 0.4454, 0.7059, 0.7906]], "relaxed_in": "r²SCAN+rVV10", "starting_structure": "a measured one from the Crystallography Open Database"}, "ground_state": {"method": "r²SCAN+rVV10", "program": "our DFT code", "energy_above_hull_meV_per_atom": 341, "magnetic_order": "none"}, "notes_on_the_results": {"notes": ["What a shell has below the lowest energy that is counted, as in the 2s bands of N, O and F, is left out, so its count can be short. That limit may run through a band here, so the marks and centres of N 2p may depend on it.", "The remaining notes are on the crystal's structure and ground state.", "Its volume ends 8% smaller than in the measured structure from which it began. The calculation leaves out thermal and zero-point expansion."]}, "run_times": {"this_property": ["Our DFT code, r²SCAN+rVV10 single point with density of states (64 atoms, 45 k-points, 250-point k-mesh for the density of states): 2.7 min on 16 vCPUs (AMD EPYC)."]}}